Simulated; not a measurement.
{"property": "XPS core-level shifts at a defect", "host": "wurtzite GaN", "formula": "GaN", "space_group": "P6_3mc", "defect": "Si on a site of Ga next to an interstitial H", "symbol": "Si_Ga–H_i(0)", "charge": 0, "series": ["Core-level shifts of Si in wurtzite GaN", "Core-level shifts of the host's atoms around a guest on a site of Ga next to an interstitial H in wurtzite GaN"], "method": "Every value is calculated by DFT, and not measured, in the plane-wave PAW program VASP 6.6.1. The cell has 156 sites, on a lattice from r²SCAN in our DFT code, with one mean-value k-point, a cutoff of 410 eV, a finer grid for the density than usual and the PAW files Ga_d_GW, H, N and Si_GW. The start is the lowest state of this charge in an earlier search of many sites, shapes and spins, in r²SCAN and HSE06. Its relaxation is in the meta-GGA r²SCAN, as a closed shell. That state's bonds, charges and core levels are used to choose at most three atoms, within 5.5 Å of the defect. On that structure, r²SCAN, the screened hybrid HSE06 and the GGA PBEsol give each one's binding energy as the difference of two total energies (ΔSCF), without and with a whole core hole. Its electron leaves the cell, the valence electrons relax, and the atoms and the other core electrons are held. The hole has no spin, and there is no spin–orbit coupling. Such an energy holds a constant of the PAW file, so only its shift is given, from a reference in the same supercell. Our own code aligns each cell with the perfect one by its far atoms' core levels, and takes out the potential of a charged defect's images, as Kumagai and Oba's point charges (Phys. Rev. B 89, 195205) in the crystal's calculated static permittivity. Bader charges are from critic2, with the smooth valence density summed in the whole density's basins, so they can differ from all-electron ones. The warm-ups start from neutral atoms' density, which in a charged cell draws a harmless warning from VASP's mixer (BRMIX).", "definitions": "A positive shift is to a higher binding energy. It's that between two peaks of one sample, with one Fermi level, in the limit of few defects. A defect that moves the Fermi level also moves all the peaks together, which isn't counted. A charged defect's own potential is counted, with no screening by free carriers or by a nearby defect of the other sign. The initial-state part is from the Kohn–Sham core level in the ground state, and the screening part is the rest, which is negative where the electrons screen the hole better than at the reference. The final state is the one that an SCF with a closed shell reached, and there are no satellites, widths or intensities. Few atoms lie beside a dilute defect, so a shift doesn't show that its peak could be seen. A small v is a vacancy.", "lab_check": "This method missed its lab check, whose mark was a mean miss of 25%. On 36 shifts of a host's atom with one or two known bonds changed, r²SCAN's mean miss was 0.63 eV, or 56% of the measured shifts' mean size (59% in HSE06 and 52% in PBEsol). Of the 34 that were measured at 0.3 eV or more, it gave 33 the right sign and 1 almost no shift, but it gave the smaller shift of Si–H in silicon the wrong sign. All are lines of O, C, Si, Ge or As, so no metal's line was checked, and none was measured at a lone defect in a bulk crystal. They are of the same bond at a surface, at an interface or in a film, where its strain, screening and charge differ. Our shift was too large in 13 of the 14 where our defect was charged (mostly O–H), and too small in 15 of the 22 where it was neutral. On 6 shifts between two forms of a guest, mostly in heavily doped or implanted samples, r²SCAN's mean miss was 2.55 eV (89%), with every sign right. Most of that miss is from two shifts in SiO₂ between forms of opposite charge, which it made about 2.5 times too large.", "known_error": "In our tests in r²SCAN, a cell about twice as large moved 35 shifts at 16 charged defects by a mean 0.02 eV (1.5% of their mean size) and at most 0.08, and 12 shifts at 6 neutral ones by a mean 0.04 eV (6%) and at most 0.15, at a deep defect in silicon. A cutoff of 600 eV with harder PAW files for the light elements moved 20 shifts by a mean 0.01 eV (0.7%). Like atoms' core levels in the perfect cells differ by up to 0.04 eV, and mostly by under 0.01, so a shift of under 0.1 eV means little. Searching 61 defects again, with three times the random moves, found a lower state at 7 of their 183 stable charges (4%).", "notes": ["H has no core level.", "In our tests on a few gas molecules, the frozen core of this PAW file for Si made Si 2p shifts about 10% larger than all-electron ΔSCF's in PySCF with bonds to F or Cl, and about 20% with bonds to O."], "lines": [{"line": "Si 2p", "atom": "Si2", "which": "the defect's own Si", "neighbours_in_r²SCAN": "1 H at 1.59 Å and 4 N at 1.82 to 1.93 Å", "Bader_charge_in_r²SCAN_e": 3.0, "against": "the line of Si_Ga(+1) in the same crystal", "shift_eV": {"r²SCAN": -0.78, "HSE06": -0.79, "PBEsol": -0.79}, "agreement_between_methods": "The three methods agree on the sign. They span 0.01 eV, or 1% of their mean size.", "parts_in_r²SCAN_eV": {"initial_state": -0.62, "screening": -0.16}, "alignment_and_images_included_in_r²SCAN_eV": -0.32, "reference_sites_in_r²SCAN": [{"neighbours": "4 N at 1.78 to 1.79 Å", "Bader_charge_e": 3.04}]}, {"line": "N 1s", "atom": "N3", "which": "the N whose bonds the defect changes most, or one of several such, which is on or near a site of its own, 1.8 Å from the nearest part of the defect", "neighbours_in_r²SCAN": "1 Si at 1.82 Å and 3 Ga at 1.95 to 2.02 Å", "Bader_charge_in_r²SCAN_e": -1.82, "against": "the line of N in the perfect crystal", "shift_eV": {"r²SCAN": 0.08, "HSE06": 0.07, "PBEsol": 0.06}, "agreement_between_methods": "The three methods agree that it's within 0.1 eV of zero. They span 0.02 eV.", "parts_in_r²SCAN_eV": {"initial_state": -0.01, "screening": 0.09}, "alignment_and_images_included_in_r²SCAN_eV": 0.02, "reference_sites_in_r²SCAN": [{"neighbours": "4 Ga at 1.95 Å", "Bader_charge_e": -1.61}]}, {"line": "N 1s", "atom": "N6", "which": "of the N at and around the defect, the one with the largest initial-state shift, which is on or near a site of its own, 1.9 Å from the nearest part of the defect", "neighbours_in_r²SCAN": "1 Si at 1.93 Å and 3 Ga at 2.00 Å", "Bader_charge_in_r²SCAN_e": -1.77, "against": "the line of N in the perfect crystal", "shift_eV": {"r²SCAN": 0.19, "HSE06": 0.2, "PBEsol": 0.17}, "agreement_between_methods": "The three methods agree on the sign. They span 0.03 eV, or 16% of their mean size.", "parts_in_r²SCAN_eV": {"initial_state": 0.24, "screening": -0.05}, "alignment_and_images_included_in_r²SCAN_eV": 0.02, "reference_sites_in_r²SCAN": [{"neighbours": "4 Ga at 1.95 Å", "Bader_charge_e": -1.61}]}], "structure_in_r²SCAN": {"shape": "One H lies between the sites, with 1 Si at 1.59 Å, 2 Ga at 1.93 to 1.94 Å and 3 N at 2.15 to 2.23 Å. One Si lies on a 4-fold site of Ga, with 1 H at 1.59 Å and 4 N at 1.82 to 1.93 Å. Those two atoms are 1.59 Å apart.", "largest_force_eV_per_Å": 0.02, "triplet_above_the_closed_shell_at_this_structure_and_k_point_eV": 2.9, "nearest_and_most_shifted_atoms": {"columns": "atom, x, y and z (Å from the defect's middle), Bader charge (e), and initial-state shift (eV; Ga 2p, N 1s and Si 2p) from its own site in the perfect crystal, or for one of the defect's own atoms from its reference", "rows": ["H1 0.000 -0.738 0.291 -0.71 –", "Si2 0.000 0.738 -0.291 +3.00 -0.62", "N3 -1.553 0.157 -1.037 -1.82 -0.01", "N4 1.554 0.155 -1.035 -1.82 +0.01", "N5 0.000 1.040 1.509 -1.80 +0.17", "N6 0.000 2.564 -0.921 -1.77 +0.24", "Ga7 -1.522 -1.741 -0.350 +1.64 -0.06", "Ga8 1.528 -1.745 -0.351 +1.63 -0.06", "N9 1.617 -1.797 1.613 -1.60 -0.07", "N10 -1.618 -1.797 1.615 -1.60 -0.07", "N11 0.004 -2.749 -1.047 -1.61 -0.21", "Ga12 1.587 0.050 2.215 +1.61 +0.16", "Ga13 -1.586 0.051 2.216 +1.61 +0.16", "Ga14 -0.001 -2.703 2.225 +1.61 +0.00", "Ga15 -3.188 0.994 -0.378 +1.62 +0.05", "Ga16 3.189 0.994 -0.378 +1.62 +0.06", "Ga17 -0.002 2.750 -2.914 +1.60 +0.12", "Ga18 -1.572 3.659 -0.361 +1.61 +0.12", "Ga19 1.570 3.663 -0.359 +1.61 +0.12"]}, "references": {"Si_Ga(+1)": "One Si lies on a 4-fold site of Ga, with 4 N at 1.78 to 1.79 Å."}, "primitive_cell_Å": ["3.1839 0.0000 0.0000", "-1.5920 2.7574 0.0000", "0.0000 0.0000 5.1846"], "supercell_matrix": [[3, -1, 1], [-2, -3, 2], [1, -2, -2]], "nearest_image_Å": 12.6}, "run_times": ["r²SCAN relaxation in VASP, with core levels and a triplet's single point, 2 runs (156 to 157 atoms): 995 to 1,823 s each on 16 vCPUs (AMD EPYC).", "r²SCAN relaxation of the perfect cell in VASP, with core levels (156 atoms): 701 s on 16 vCPUs (AMD EPYC).", "r²SCAN single point in VASP, and its Bader charges in critic2, 3 runs (156 to 157 atoms): 557 to 705 s each on 16 vCPUs (AMD EPYC).", "r²SCAN single points without a core hole and with each, in VASP, from a semilocal warm-up, 3 runs (156 to 157 atoms): 641 to 1,313 s each on 16 vCPUs (AMD EPYC).", "HSE06 single point without a core hole, in VASP, from a semilocal warm-up, 3 runs (156 to 157 atoms): 2,709 to 3,015 s each on 16 vCPUs (AMD EPYC).", "HSE06 single point with a core hole, in VASP, from a semilocal warm-up, 5 runs (156 to 157 atoms): 1,726 to 2,619 s each on 16 vCPUs (AMD EPYC, Intel Xeon).", "PBEsol single points without a core hole and with each, in VASP, from a semilocal warm-up, 3 runs (156 to 157 atoms): 357 to 1,617 s each on 16 vCPUs (AMD EPYC).", "PBEsol single point without a core hole, in VASP, from a semilocal warm-up (156 atoms): 181 s on 16 vCPUs (Intel Xeon)."]}